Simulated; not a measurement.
{"series": "A metal's adatom takes a ligand from the terrace and desorbs (the metal and its face: Ru on Ru(0001); the element that it takes: Cl; the atoms of that element that it already has: 1; its other ligands, which are O atoms: 0)", "what_changes": "the atoms of that element on the cell's terrace", "about": "These values are gathered from the members' own records, and the series may have further members that aren't given here. A pair of members is compared in the methods that have both. The methods disagree on it if two put it in opposite orders, each by more than any stated margin, and it's otherwise too close to tell if one is within that margin. Signs are counted likewise. A percentage is null where the mean size is within the margin. Agreement between methods doesn't show that they're right.", "quantities": [{"quantity": "the barrier to the ligand's uptake, from the lowest earlier minimum, in eV", "methods_and_checks": ["Plane-wave PAW DFT on slabs in the DFT code, with no zero-point terms. A learned potential proposed the structures, r²SCAN+rVV10 converged them, and any other method is a single point on those. This sort of step hasn't been checked against measurements. In a related check of 14 measured bonds of H, O, Cl and I atoms to metals, r²SCAN+rVV10 overbound by a mean 12% (28% in the four with a halogen), where RPBE erred by 5%. RPBE has no dispersion term, so can put a state that dispersion binds, as it does a large adsorbed molecule, far too high. The methods' agreement is therefore also counted without it. Each member's path starts from just one arrangement. So a difference of several tenths of an eV, or as much as a barrier itself, may only reflect the side from which the ligand comes, or a missed path."], "members": [{"member": "1", "note": "Its own record lists a doubt. The barrier counts from before a move of 2.3 Å to the path's start, whose own saddle wasn't located. ", "r²SCAN+rVV10": 0.56, "rev-vdW-DF2": 0.59, "RPBE": 0.79}, {"member": "4", "note": "Its own record lists a doubt. The barrier counts from before a move of 2.6 Å to the path's start, whose own saddle wasn't located. Its path ends 0.70 eV above the lowest adsorbed product found. ", "r²SCAN+rVV10": 0.51, "rev-vdW-DF2": 0.48, "RPBE": 0.47}, {"member": "6", "note": "Its own record lists a doubt. Its path ends 0.62 eV above the lowest adsorbed product found.", "r²SCAN+rVV10": 0.14, "rev-vdW-DF2": 0.18, "RPBE": 0.15}], "agreement": {"margin": 0.03, "all methods but RPBE": {"on_each_member's_sign": {"agree": 3, "disagree": 0}, "on_each_pair's_order": {"agree": 3, "disagree": 0}}, "all methods": {"on_each_member's_sign": {"agree": 3, "disagree": 0}, "on_each_pair's_order": {"agree": 3, "disagree": 0}}, "rev-vdW-DF2 against r²SCAN+rVV10": {"on_each_member's_sign": {"agree": 3, "disagree": 0}, "on_each_pair's_order": {"agree": 3, "disagree": 0}, "mean_difference": 0.0133, "mean_absolute_difference_as_percent_of_the_mean_size": 8.3, "mean_absolute_difference_in_changes_between_members_as_percent_of_their_mean_size": 16.7}, "RPBE against r²SCAN+rVV10": {"on_each_member's_sign": {"agree": 3, "disagree": 0}, "on_each_pair's_order": {"agree": 3, "disagree": 0}, "mean_difference": 0.0667, "mean_absolute_difference_as_percent_of_the_mean_size": 23.1, "mean_absolute_difference_in_changes_between_members_as_percent_of_their_mean_size": 64.3}}}, {"quantity": "the reaction energy of the ligand's uptake, to the lowest adsorbed product found, in eV", "methods_and_checks": ["Plane-wave PAW DFT on slabs in the DFT code, with no zero-point terms. A learned potential proposed the structures, r²SCAN+rVV10 converged them, and any other method is a single point on those. This sort of step hasn't been checked against measurements. In a related check of 14 measured bonds of H, O, Cl and I atoms to metals, r²SCAN+rVV10 overbound by a mean 12% (28% in the four with a halogen), where RPBE erred by 5%. RPBE has no dispersion term, so can put a state that dispersion binds, as it does a large adsorbed molecule, far too high. The methods' agreement is therefore also counted without it."], "members": [{"member": "1", "note": "Its own record lists a doubt.", "r²SCAN+rVV10": 0.17, "rev-vdW-DF2": 0.22, "RPBE": 0.35}, {"member": "4", "note": "Its own record lists a doubt.", "r²SCAN+rVV10": -0.2, "rev-vdW-DF2": -0.15, "RPBE": 0.04}, {"member": "6", "note": "Its own record lists a doubt.", "r²SCAN+rVV10": -0.54, "rev-vdW-DF2": -0.45, "RPBE": -0.25}], "agreement": {"margin": 0.03, "all methods but RPBE": {"on_each_member's_sign": {"agree": 3, "disagree": 0}, "on_each_pair's_order": {"agree": 3, "disagree": 0}}, "all methods": {"on_each_member's_sign": {"agree": 2, "disagree": 1}, "on_each_pair's_order": {"agree": 3, "disagree": 0}}, "rev-vdW-DF2 against r²SCAN+rVV10": {"on_each_member's_sign": {"agree": 3, "disagree": 0}, "on_each_pair's_order": {"agree": 3, "disagree": 0}, "mean_difference": 0.0633, "mean_absolute_difference_as_percent_of_the_mean_size": 20.9, "mean_absolute_difference_in_changes_between_members_as_percent_of_their_mean_size": 5.6}, "RPBE against r²SCAN+rVV10": {"on_each_member's_sign": {"agree": 2, "disagree": 1}, "on_each_pair's_order": {"agree": 3, "disagree": 0}, "mean_difference": 0.237, "mean_absolute_difference_as_percent_of_the_mean_size": 78.0, "mean_absolute_difference_in_changes_between_members_as_percent_of_their_mean_size": 15.5}}}, {"quantity": "the desorption energy of the lowest adsorbed product found, in eV", "methods_and_checks": ["Plane-wave PAW DFT on slabs in the DFT code, with no zero-point terms. A learned potential proposed the structures, r²SCAN+rVV10 converged them, and any other method is a single point on those. This sort of step hasn't been checked against measurements. In a related check of 14 measured bonds of H, O, Cl and I atoms to metals, r²SCAN+rVV10 overbound by a mean 12% (28% in the four with a halogen), where RPBE erred by 5%. RPBE has no dispersion term, so can put a state that dispersion binds, as it does a large adsorbed molecule, far too high. The methods' agreement is therefore also counted without it."], "members": [{"member": "1", "note": "Its own record lists a doubt.", "r²SCAN+rVV10": 5.05, "rev-vdW-DF2": 5.28, "RPBE": 3.58}, {"member": "4", "note": "Its own record lists a doubt.", "r²SCAN+rVV10": 5.02, "rev-vdW-DF2": 5.25, "RPBE": 3.39}, {"member": "6", "note": "Its own record lists a doubt.", "r²SCAN+rVV10": 4.53, "rev-vdW-DF2": 4.81, "RPBE": 2.87}], "agreement": {"margin": 0.03, "all methods but RPBE": {"on_each_member's_sign": {"agree": 3, "disagree": 0}, "on_each_pair's_order": {"agree": 2, "disagree": 0, "too_close_to_tell": 1}}, "all methods": {"on_each_member's_sign": {"agree": 3, "disagree": 0}, "on_each_pair's_order": {"agree": 2, "disagree": 0, "too_close_to_tell": 1}}, "rev-vdW-DF2 against r²SCAN+rVV10": {"on_each_member's_sign": {"agree": 3, "disagree": 0}, "on_each_pair's_order": {"agree": 2, "disagree": 0, "too_close_to_tell": 1}, "mean_difference": 0.247, "mean_absolute_difference_as_percent_of_the_mean_size": 5.1, "mean_absolute_difference_in_changes_between_members_as_percent_of_their_mean_size": 9.6}, "RPBE against r²SCAN+rVV10": {"on_each_member's_sign": {"agree": 3, "disagree": 0}, "on_each_pair's_order": {"agree": 2, "disagree": 0, "too_close_to_tell": 1}, "mean_difference": -1.59, "mean_absolute_difference_as_percent_of_the_mean_size": 32.6, "mean_absolute_difference_in_changes_between_members_as_percent_of_their_mean_size": 36.5}}}, {"quantity": "the reaction energy, to the product in the gas, in eV", "methods_and_checks": ["Plane-wave PAW DFT on slabs in the DFT code, with no zero-point terms. A learned potential proposed the structures, r²SCAN+rVV10 converged them, and any other method is a single point on those. This sort of step hasn't been checked against measurements. In a related check of 14 measured bonds of H, O, Cl and I atoms to metals, r²SCAN+rVV10 overbound by a mean 12% (28% in the four with a halogen), where RPBE erred by 5%. RPBE has no dispersion term, so can put a state that dispersion binds, as it does a large adsorbed molecule, far too high. The methods' agreement is therefore also counted without it."], "members": [{"member": "1", "note": "Its own record lists a doubt.", "r²SCAN+rVV10": 5.22, "rev-vdW-DF2": 5.5, "RPBE": 3.94}, {"member": "4", "note": "Its own record lists a doubt.", "r²SCAN+rVV10": 4.82, "rev-vdW-DF2": 5.1, "RPBE": 3.43}, {"member": "6", "note": "Its own record lists a doubt.", "r²SCAN+rVV10": 4.0, "rev-vdW-DF2": 4.35, "RPBE": 2.62}], "agreement": {"margin": 0.03, "all methods but RPBE": {"on_each_member's_sign": {"agree": 3, "disagree": 0}, "on_each_pair's_order": {"agree": 3, "disagree": 0}}, "all methods": {"on_each_member's_sign": {"agree": 3, "disagree": 0}, "on_each_pair's_order": {"agree": 3, "disagree": 0}}, "rev-vdW-DF2 against r²SCAN+rVV10": {"on_each_member's_sign": {"agree": 3, "disagree": 0}, "on_each_pair's_order": {"agree": 3, "disagree": 0}, "mean_difference": 0.303, "mean_absolute_difference_as_percent_of_the_mean_size": 6.5, "mean_absolute_difference_in_changes_between_members_as_percent_of_their_mean_size": 5.7}, "RPBE against r²SCAN+rVV10": {"on_each_member's_sign": {"agree": 3, "disagree": 0}, "on_each_pair's_order": {"agree": 3, "disagree": 0}, "mean_difference": -1.35, "mean_absolute_difference_as_percent_of_the_mean_size": 28.8, "mean_absolute_difference_in_changes_between_members_as_percent_of_their_mean_size": 9.0}}}]}